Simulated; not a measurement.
{"formula": "Sc6AsP2Se3", "space_group": "C2/m", "property": "plasma frequency and Fermi velocity", "method": {"name": "r²SCAN", "program": "The DFT code and BoltzTraP2 26.3.1", "known_error": "In our tests on 28 metals, its plasma frequencies missed the measured ones by 13% in the median and were mostly too high, most of all in the magnets Fe and FeSn, at 1.7 and 2.6 times the measured."}, "notes": ["BoltzTraP2 interpolated the bands from 15806 irreducible k-points. The sums over the Fermi surface are at 300 K, without spin–orbit coupling. The plasma frequency is Drude's, unscreened. All electrons are taken to have one mean free path λ, which isn't calculated. Correlations that make electrons heavier are left out."], "structure": {"cell": {"a": 16.77, "b": 3.812, "c": 7.707, "beta": 104.07}, "sites": [["Sc", "4i", 0.1656, 0, 0.1028], ["Sc", "4i", 0.173, 0, 0.5706], ["Sc", "4i", 0.4931, 0, 0.7539], ["As", "2a", 0, 0, 0], ["P", "4i", 0.3331, 0, 0.6653], ["Se", "2c", 0, 0, 0.5], ["Se", "4i", 0.3345, 0, 0.166]], "relaxed_in": "r²SCAN", "starting_structure": "a calculated one from the Alexandria database"}, "values": {"plasma_frequency_eV": 3.68, "rms_fermi_velocity_1e5_m_per_s": 5.15, "resistivity_times_mean_free_path_1e-16_ohm_m2": 19.7, "lowest_plasma_frequency_eV": 2.94, "highest_plasma_frequency_eV": 4.05, "resistivity_times_mean_free_path_along_best_axis_1e-16_ohm_m2": 16.8, "resistivity_times_mean_free_path_along_worst_axis_1e-16_ohm_m2": 29.1}, "ground_state": {"method": "r²SCAN", "program": "dft", "energy_above_hull_meV_per_atom": 10, "magnetic_order": "none"}, "notes_on_the_results": {"notes": ["The plasma frequency is 4.05 eV along b, 3.94 at 16° from the normal to the bc plane and 2.94 at 16° from c, with a root mean square of 3.68. On their own k-mesh, these sums have 0.39 states per eV and atom at the Fermi level.", "The resistivity times λ is 16.8 × 10⁻¹⁶ Ω m² along b, 17.2 at 17° from the normal to the bc plane and 29.1 at 17° from c, with a harmonic mean of 19.7."]}, "run_times": {"this_property": ["r²SCAN single point with band energies, 21 runs (12 atoms, 200 k-points): from 14 s (bands at 86 k-points) to 63 s (bands at 1,846 k-points) on 16 vCPUs (AMD EPYC), summing to 15 min.", "BoltzTraP2, band interpolation and Boltzmann transport, 4 runs (12 atoms, 5 bands): from 4 s (86 irreducible k-points) to 16 s (1,897 irreducible k-points) on 4 vCPUs (Intel Xeon), summing to 32 s.", "BoltzTraP2, band interpolation and Boltzmann transport, 2 runs (12 atoms, 5 bands): 97 s (5,538 irreducible k-points) and 15 min (15,806 irreducible k-points) on 32 vCPUs.", "Together these used 13 vCPU-hours."]}}